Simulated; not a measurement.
{"formula": "Ta2Ir2GaSb", "space_group": "I-42d", "property": "second-order optical susceptibility", "method": {"name": "r²SCAN perturbation theory to third order, for the electrons at low frequency with the ions held", "program": "The DFT code, with our own scripts for the figures over directions", "known_error": "In our tests on CdTe, ZnGeP₂, GaAs and ZnO, whose gaps in r²SCAN are under 1.5 eV, the largest entries were 1.2, 1.2, 1.35 and 3.2 times those measured with infrared light (ZnO's by Zu et al., arXiv:2304.14532), and a smaller entry was far rougher."}, "notes": ["The response has local fields but no excitons, and keeps r²SCAN's own gap, which is about 0.9 eV on its k-mesh, though a mesh can miss the band edges.", "d is half of χ⁽²⁾, in Voigt's notation with x, y and z along a, b and c. Symmetry, and Kleinman's at low frequency, gives the entries that aren't listed, and all change sign in the inverted crystal.", "A powder's d is Kurtz and Perry's root mean square over orientations, which ignores phase matching. The largest d is a size, without its sign.", "A direction in square brackets is a lattice vector's.", "The values leave out spin–orbit coupling.", "The remaining notes are on the crystal's structure and ground state.", "In an intermetallic compound, boride, carbide or silicide of a transition metal, the gap in r²SCAN can be too wide as well as too narrow."], "structure": {"cell": {"a": 6.103, "c": 12.18}, "sites": [["Ta", "8c", 0, 0, 0.2446], ["Ir", "8d", 0.247, 0.25, 0.125], ["Ga", "4a", 0, 0, 0], ["Sb", "4b", 0, 0, 0.5]], "relaxed_in": "r²SCAN", "starting_structure": "a calculated one from the Open Quantum Materials Database"}, "values": {"powder_d_pm_per_V": 56.0, "largest_d_with_pump_and_harmonic_polarised_alike_pm_per_V": 76.6, "light_polarised_for_that_d": "along [221]", "d_pm_per_V": {"d14": -66.3}, "refractive_indices_for_light_polarised": {"across c": 4.111, "along c": 4.102}, "miller_ratio_pm_per_V": 0.014}, "ground_state": {"method": "r²SCAN", "program": "dft", "energy_above_hull_meV_per_atom": 0, "magnetic_order": "none"}, "notes_on_the_results": {"notes": ["Miller's ratio is the powder's d over the cube of the mean linear susceptibility. The run bounds its own numerical error at 0.05 pm/V in an entry of d."]}, "run_times": {"this_property": ["r²SCAN DFPT Raman tensors and χ⁽²⁾ with their ground state (12 atoms, 4×4×4 k-mesh, 8×8×8 k-mesh for the density and further k-points of its own for the field's response): 6.7 min on 16 vCPUs (Intel Xeon)."]}}